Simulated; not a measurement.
{"formula": "Rb2MgUTe4", "space_group": "P2/m", "property": "band gap", "method": {"name": "HSE06, without phonons or spin–orbit coupling", "program": "dft", "known_error": "We have no test on such magnets, and in our tests on four magnetic dioxides of actinides HSE06 missed the measured gap by 0.3 eV on average."}, "notes": ["The least direct gap is taken within one spin.", "HSE06 with spin–orbit coupling isn't set up here for magnets.", "Spin–orbit coupling, which is left out, splits a partly filled f shell, and may change this gap markedly.", "Coordinates of k are in the reciprocal axes of the conventional cell.", "The remaining notes are on the crystal's structure and ground state.", "A partly filled 5f shell has several states in r²SCAN, and a calculation can end in one that is up to 0.1 eV per atom above the lowest, with another gap and another ranking of the magnetic orders. In our tests, r²SCAN's volumes for metals with moments on uranium ran from 4% too small to 7% too large.", "DFT can miss strong correlation in the 5f bands of uranium, so the real states at the Fermi level may be quite different.", "r²SCAN+rVV10 can give a metal moments that are too large, or that the real one lacks, and can choose the wrong order."], "caution": "The crystal's structure or ground state is in some doubt; see the notes after the results.", "structure": {"cell": {"a": 7.643, "b": 4.489, "c": 8.821, "beta": 107.52}, "sites": [["Rb", "1a", 0, 0, 0], ["Rb", "1e", 0.5, 0.5, 0], ["Mg", "1f", 0, 0.5, 0.5], ["U", "1g", 0.5, 0, 0.5], ["Te", "2m", 0.2269, 0, 0.6915], ["Te", "2n", 0.2653, 0.5, 0.2977]], "relaxed_in": "r²SCAN+rVV10", "starting_structure": "a calculated one from the Alexandria database"}, "values": {"band_gap_eV": 1.63, "gap_type": "indirect", "valence_top_at": "Γ", "conduction_bottom_at": "zone-boundary point k = (0, 0.5, 0.5)", "least_direct_gap_eV": 1.95, "least_direct_gap_at": "zone-boundary point k = (0.5, 0, −0.5)", "band_gap_with_spin_orbit_eV": null}, "ground_state": {"method": "r²SCAN+rVV10", "program": "dft", "energy_above_hull_meV_per_atom": 27, "band_gap_eV": 0.0, "band_gap_with_spin_orbit_eV": 0.0, "magnetic_order": "ferromagnetic", "kind_of_order_is_decided_in_this_method": false}, "notes_on_the_results": {"notes": ["Both edges belong to the majority spin.", "The structure was relaxed as a metal's, since r²SCAN+rVV10 leaves it no gap.", "The remaining notes are on the crystal's structure and ground state.", "The ground state's moments on uranium are the spins alone, without the orbital moments that spin–orbit coupling brings. The real moments on uranium, and their order, may be quite different, and in many such metals they vanish.", "The magnetic order is undecided, since the lowest states are too close to rank with confidence."]}, "run_times": {"this_property": ["HSE06 single point with band energies, 2 runs (8 atoms, 50 k-points, bands at 11 k-points, spin-polarised): 26 to 29 min each on 16 vCPUs (Intel Xeon).", "PBEsol+U single point, with its SCF unconverged (8 atoms, 12 k-points, spin-polarised): 26 s on 4 vCPUs (AMD EPYC).", "PBEsol+U single point, 2 runs (8 atoms, 12 k-points, spin-polarised): 8 to 62 s each on 4 vCPUs (AMD EPYC).", "PBEsol+U search for the lowest filling of the orbitals (8 atoms, 12 k-points, spin-polarised, light settings): 2.8 min on 4 vCPUs (AMD EPYC).", "Together these used 15 vCPU-hours."]}}